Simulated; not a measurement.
{"formula": "TiVMn2", "space_group": "P4/mmm", "property": "dilute substitutional solute", "of": {"solute": "Cu"}, "method": {"name": "r²SCAN supercell, relaxed in a fixed cell and corrected for its strain", "program": "dft", "known_error": "In pure non-magnetic metals, plain r²SCAN missed 22 measured heats of solution by 0.13 eV on average and up to 0.5, 32 changes of volume by 0.6 Å³ and up to 3.8, with transition metals' the worst, and 18 bindings with a vacancy by 0.07 eV and up to 0.2, and all three heats at saturation were 0.3 to 0.7 eV too high; no compound was checked; no magnet was checked in this functional."}, "notes": ["The remaining notes are on the crystal's structure and ground state.", "r²SCAN can give a metal moments that are too large, or that the real one lacks, and can choose the wrong order."], "values": {"replaces": "Ti", "heat_of_solution_from_its_element_eV": 0.37, "chemical_potential_of_the_replaced_atom_for_that_heat_from_its_element_eV": -0.21, "heat_of_solution_at_saturation_eV": 0.6, "change_of_volume_Å3_per_solute_atom": 6.1, "solute_moment_μB": 0.1}, "structure": {"cell": {"a": 2.973, "c": 6.077}, "sites": [["Ti", "1a", 0, 0, 0], ["V", "1b", 0, 0, 0.5], ["Mn", "2h", 0.5, 0.5, 0.2622]], "relaxed_in": "r²SCAN", "starting_structure": "a calculated one from the Open Quantum Materials Database"}, "ground_state": {"method": "r²SCAN", "program": "dft", "energy_above_hull_meV_per_atom": 6, "magnetic_order": "ferrimagnetic"}, "notes_on_the_results": {"notes": ["One atom of Cu took the place of one of Ti or V or Mn in a ferrimagnetic supercell of 64 atoms that repeats every 10.4 Å, and the atoms were relaxed in the fixed cell. Each of three unlike sites was calculated.", "Its heat of solution on Ti is 0.37 eV, counted from fcc Cu (space group Fm-3m). That is for the growth of the host that favours the solute most, with a chemical potential, counted from the element at 0 K, of −0.21 eV for Ti, in equilibrium with solid Ti₂VMn₃ from Alexandria, solid TiV₂Mn₃ from OQMD and solid TiMn₂ from the Materials Project. The heat would be 0.38 eV on V and 0.44 eV on Mn, in the growth that favours each. So those differences needn't be site preferences. The Cu prefers the site of Ti to that of V by 0.01 eV where the host is grown poorest in Ti or V, and the site of Mn to that of Ti by 0.14 eV where it is poorest in Mn. At saturation the heat on Ti is 0.60 eV, with chemical potentials, counted from the elements at 0 K, of −0.21 eV for Cu and −0.19 eV for Ti, in equilibrium with solid Ti₂VMn₃ from Alexandria, solid TiV₂Mn₃ from OQMD, solid Mn₂Cu from our own calculations and solid Ti₂MnCu₂ from our own calculations. That heat depends on how stable solid Ti₂VMn₃, solid TiV₂Mn₃, solid Mn₂Cu and solid Ti₂MnCu₂ really are, for which only a predicted structure was used. The higher the heat at saturation, the less dissolves.", "With the Cu on Ti, relaxing moves the nearest atoms: 8 Mn by 0.01 Å outwards; 4 Ti by 0.01 Å inwards; 2 V by 0.03 Å inwards. The Cu stays on the site, and as nearest neighbours has 8 Mn at 2.65 Å, 4 Ti at 2.96 Å and 2 V at 3.01 Å. By the cell's stress and the host's bulk modulus, each atom of Cu would swell the crystal by 6.1 Å³, or 45% of a mean atom's volume. The Cu has a moment of 0.15 μB, along the host's. It changes the crystal's net moment by +4.16 μB.", "On V the Cu would change the volume by +11.3 Å³, has a moment of 0.18 μB along the host's, and has 8 Mn at 2.59 Å, 4 V at 2.93 Å and 2 Ti at 3.02 Å. On Mn it would change the volume by +7.1 Å³, has next to no moment, and has 4 V at 2.58 Å, 4 Ti at 2.64 Å and 5 Mn at 2.87 to 2.98 Å.", "No site between the atoms was calculated. Each cell was relaxed again after the Cu had been pushed 0.3 Å off its place, so that no symmetry could hold it. That gained no more than 0.02 eV. A lower form may still have been missed. Zero-point motion and the entropy of vibrations are left out."]}, "run_times": {"this_property": ["Choice of a supercell: 3 s on 16 vCPUs (AMD EPYC).", "r²SCAN single point, 3 runs (4 atoms, 3,072 k-points, spin-polarised): 33 to 38 s each on 4 vCPUs (Intel Xeon), summing to 1.8 min.", "r²SCAN single point, 9 runs (64 atoms, spin-polarised): from 36 s (3×3×3 k-mesh) to 6.2 min (192 k-points) on 16 vCPUs, summing to 18 min.", "r²SCAN relaxation in a fixed cell, 9 runs (64 atoms, 3×3×3 k-mesh, spin-polarised): from 74 s (4 steps) to 11 min (5 steps) on 16 vCPUs (Intel Xeon), summing to 40 min.", "Together these used 16 vCPU-hours.", "Its runs, timed or not, include those on the perfect crystal, but not any shared ones behind its elements' energies and its competing phases."]}}